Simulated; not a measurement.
{"formula": "Rb3Na3MgBr8", "space_group": "R-3m", "property": "relaxed structure and formation energy", "method": {"name": "r²SCAN+rVV10", "program": "dft"}, "notes": ["A learned potential took the relaxation's first steps, and DFT finished it. No distortion of lower symmetry was looked for, except any that an order of spins or orbitals brings, so the crystal may be unstable against one.", "The hull is built from a list of measured and predicted phases of these elements, in the same method. Most of those were relaxed by a learned potential and then loosely by DFT, which in a few left the potential's cell as it was.", "A label such as Br1 counts that element's sites, in the structure's order.", "The formation energy is relative to bcc Rb, bcc Na, hcp Mg and solid Br₂.", "Our list of phases has no other structure of this formula, so none was compared.", "The gap of a halide in r²SCAN+rVV10 is typically 25 to 35% too narrow, by our tests."], "structure": {"cell": {"a": 8.559, "c": 23.374}, "sites": [["Rb", "9d", 0.5, 0, 0.5], ["Na", "9e", 0.5, 0, 0], ["Mg", "3a", 0, 0, 0], ["Br", "6c", 0, 0, 0.2637], ["Br", "18h", 0.1529, 0.8471, 0.0648]], "relaxed_in": "r²SCAN+rVV10", "before_relaxation": {"source": "a calculated one from the Alexandria database", "space_group": "R-3m", "cell": {"a": 8.799, "c": 23.728}, "sites": [["Rb", "9d", 0.5, 0, 0.5], ["Na", "9e", 0.5, 0, 0], ["Mg", "3a", 0, 0, 0], ["Br", "6c", 0, 0, 0.2632], ["Br", "18h", 0.1503, 0.8497, 0.0645]]}}, "values": {"formation_energy_eV_per_atom": -1.828, "energy_above_hull_meV_per_atom": 42, "cohesive_energy_eV_per_atom": 3.13, "band_gap_eV": 4.64, "gap_is_direct": true, "least_direct_gap_eV": 4.64, "density_g_per_cm3": 3.32, "volume_Å3_per_atom": 32.95, "magnetic_order": "none", "dimensions_of_bonding": 3, "is_polar": false, "nearest_neighbours_Å": {"Mg–Br": 2.73, "Na–Br": 2.96, "Rb–Br": 3.35}, "neighbours": {"Rb": "6 Br (2 at 3.35 and 4 at 3.36 Å) [RbBr₆ octahedron, angles 71 to 109°]", "Na": "6 Br (2 at 2.96 and 4 at 2.99 Å) [NaBr₆ octahedron, angles 79 to 101°]", "Mg": "6 Br at 2.73 Å [MgBr₆ octahedron]", "Br1": "3 Na at 2.96 Å and 3 Rb at 3.35 Å", "Br2": "1 Mg at 2.73 Å, 2 Na at 2.99 Å and 2 Rb at 3.36 Å"}, "lowest_mixture_of_other_formulas": [{"formula": "Rb4MgBr6", "space_group": "R-3c", "share_of_atoms": 0.489, "formation_energy_eV_per_atom": -1.931, "structure_is_from": "Alexandria"}, {"formula": "NaBr", "space_group": "Fm-3m", "share_of_atoms": 0.4, "formation_energy_eV_per_atom": -1.8, "structure_is_from": "the Materials Project"}, {"formula": "RbMgBr3", "space_group": "P6_3/mmc", "share_of_atoms": 0.111, "formation_energy_eV_per_atom": -1.848, "structure_is_by_analogy": true}], "energy_above_that_mixture_meV_per_atom": 42}, "notes_on_the_results": {"notes": ["Through its 6 Br, Na shares edges with 4 Na and 2 Mg. Through its 6 Br, Mg shares edges with 6 Na. That count leaves out Rb.", "No moments survive from a start with parallel spins.", "The band gap is direct, at Γ."], "on_the_method": {"known_error": "On compounds with a large volume per atom in our tests, it missed measured formation enthalpies by 0.06 eV per atom and volumes by 1.7% on average. Its competing phases and elements may have used any of our builds. Put on one zero, their energies agreed within 0.13 meV per atom in nine of ten, but about one magnetic run in fifty ended in another state."}}, "run_times": {"relaxation_and_ground_state": ["The learned potential PET-MAD, first guess at the structure, which DFT may not use (15 atoms): 11 s on 4 vCPUs (Intel Xeon).", "r²SCAN+rVV10 single point, 2 runs (15 atoms): 15 s (25 k-points, spin-polarised) and 24 s (108 k-points) on 4 vCPUs (Intel Xeon).", "r²SCAN+rVV10 relaxation (15 atoms, 25 k-points, 4 steps): 7 s on 16 vCPUs (Intel Xeon).", "r²SCAN+rVV10 single point with band energies (15 atoms, 25 k-points, bands at 35 k-points): 10 s on 16 vCPUs (Intel Xeon).", "r²SCAN+rVV10 single point with band energies (15 atoms, 25 k-points, bands at 3 k-points): 12 s on 4 vCPUs (Intel Xeon).", "Together these used 8.7 vCPU-minutes."]}}